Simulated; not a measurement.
{"formula": "Li2CuRhO4", "space_group": "P2/m", "property": "magnetic ground state among collinear orders", "method": {"name": "r²SCAN+U (U = 3 eV on Cu)", "program": "dft", "known_error": "It can choose the wrong order, or give one to a crystal that really has none, and on three antiferromagnets of divalent Cu in our tests, r²SCAN with a U made the strongest coupling 1.3 to 1.9 times the measured one. Its competing phases and elements may have used any of our builds. Put on one zero, their energies agreed within 0.13 meV per atom in nine of ten, but about one magnetic run in fifty ended in another state."}, "notes": ["The moments are spins alone, and a site's is that within a sphere whose radius is about 0.4 of its atom's shortest bond. That holds only a third to three quarters of a 4d or 5d ion's spin.", "A label such as O1 counts that element's sites, in the structure's order.", "The polarisation is averaged over about 0.1 eV."], "caution": "Some of these results are doubtful; see the notes after them.", "structure": {"cell": {"a": 5.312, "b": 2.818, "c": 5.559, "beta": 116.64}, "sites": [["Li", "1a", 0, 0, 0], ["Li", "1f", 0, 0.5, 0.5], ["Cu", "1e", 0.5, 0.5, 0], ["Rh", "1g", 0.5, 0, 0.5], ["O", "2m", 0.3093, 0, 0.7421], ["O", "2n", 0.2251, 0.5, 0.2738]], "relaxed_in": "r²SCAN+U (U = 3 eV on Cu)", "starting_structure": "a calculated one from the Alexandria database"}, "values": {"magnetic_order": "ferrimagnetic", "kind_of_order_is_decided_in_this_method": false, "net_moment_μB_per_formula_unit": 0.0, "site_moments_μB": {"Cu": 0.59, "Rh": -0.49, "O1": 0.08, "O2": -0.07}, "spin_polarisation_at_fermi_level_percent": 100, "whole_band_gap_of_the_insulating_spin_eV": 1.67, "list_of_orders": [{"order": "the ground state's order (spins opposed in none of the Cu–Cu pairs at 2.81 Å, all of the Cu–Rh pairs at 3.12 Å and all at 4.97 Å)", "energy_meV_per_magnetic_atom": -7.9}, {"order": "spins opposed in none of the Cu–Cu pairs at 2.81 Å, all of the Cu–Rh pairs at 3.12 Å and half at 4.97 Å", "energy_meV_per_magnetic_atom": -4.5}, {"order": "spins opposed in none of the Cu–Cu pairs at 2.81 Å, half of the Cu–Rh pairs at 3.12 Å and half at 4.97 Å", "energy_meV_per_magnetic_atom": -3.4}, {"order": "parallel spins", "energy_meV_per_magnetic_atom": 0}, {"order": "spins opposed in all of the Cu–Cu pairs at 2.81 Å (no moment on Rh)", "energy_meV_per_magnetic_atom": 35}]}, "ground_state": {"method": "r²SCAN+U", "program": "dft", "energy_above_hull_meV_per_atom": 26}, "notes_on_the_results": {"notes": ["By their coarse meshes of k-points, the list's energies can be several meV off.", "The magnetic order is undecided, since the lowest states are too close to rank with confidence. One of them has a net moment of 0.8 μB per formula unit, and the values are for another. Spins are parallel out to 2.82 Å, and opposed in all of the Cu–Rh pairs at 3.12 Å.", "This is the lowest state found from 17 collinear starts. The list's distances and energies, per Cu or Rh atom, are from rougher runs with fewer k-points, on the structure relaxed from parallel spins. With the two compared states relaxed and with the full k-points, this state lies 8.1 meV per Cu or Rh atom below parallel spins. The list leaves out further states, from −1.4 up.", "The electrons with a U may settle in several states, and this is the lowest that a search found in this cell.", "It is a half-metal, with its gap in the spin of the negative moments.", "The crystal comes out as a metal with its U, which suits insulators: a U favours moments, and an order of charges or orbitals that would open a gap can be missed.", "The ground state leaves out spin–orbit coupling, which is strong on Rh, and can change or remove the moments, and with them the order and any gap."]}}